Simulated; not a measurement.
{"material": "amorphous Be₂In₂O₅ on GaN", "family": "amorphous insulators on GaN and silicon carbide", "design": {"channel": "GaN", "host": "In", "guest": "Be", "share": 0.5, "nitrogen": 0}, "what": "one periodic stack of amorphous Be₂In₂O₅ and GaN(0001), with two interfaces", "formula": "Be30Ga120In30H18N120O84", "method": "Quenched from the melt with the learned potential PET-MAD, and partly relaxed in r²SCAN with the channel's inner planes held. The barriers use this stack's line-up, HSE06 edges for the channel, and dielectric-dependent PBE0 edges for the vibrating glass. The channel is two mirrored halves, whose backs are capped with hydrogen and face each other across a gap.", "check_against_measurements": {"summary": "Barriers for holes were compared with 18 photoemission values from three groups, mostly of simple oxides on GaN. A change of insulator within one group's values was 0.63 eV off, against 1.03 eV for predicting no change, but among the metal oxides alone it was hardly better than predicting no change. Barriers for electrons failed the same check (1.6 eV off, no better than no change), and oxynitrides, the interface's own dipole and the other properties are unchecked.", "properties": {"barrier for holes": {"bar": "missed, with an error in a change of 0.63 eV, where 0.5 was allowed and predicting no change gives 1.03", "least_change_taken_as_resolved": "0.65 eV"}}, "failed": {"barrier for electrons": "an error in a change of 1.63 eV, against a bar of 0.50 and 1.60 for predicting no change"}}, "known_limit": "Against 12 measured cases on GaN and SiC, ten of this method's conduction edges were within about 0.8 eV, as often high as low. MgO's was about 3 eV too low, and that of an oxide of Al and Ti 1.5 eV too high. So a change in the barrier for electrons between insulators was no better than predicting none.", "caveats": ["By our own rule, a cell is partly crystallised if its cations' strongest Bragg peak is over half a perfect crystal's. Glassy ones have 0.15 to 0.4 of it, and some lie between.", "The hybrid's gaps of these glasses can miss those of real films by about 2 eV either way. Silica's is 9.9 eV against a measured 8.9 (Afanas'ev and Stesmans, 2000), and MgO's barriers on GaN are 2.3 eV for holes and 0.1 for electrons, against a measured 1.2 and 2.8 (Supardan and colleagues, 2019)."], "quench_ps": 13.8, "partly_crystallised": false, "strongest_bragg_peak_of_the_cations": 0.13, "barriers_ev": {"electrons": -0.809, "holes": 1.568}, "r2scan_gap_at_one_k_point_ev": 1.574, "largest_force_left_ev_angstrom": 0.231, "structure_from_learned_potential": {"lattice_angstrom": [[9.567, 5.524, 0.0], [-9.567, 5.524, 0.0], [0.0, 0.0, 46.354]], "sites_fractional": [["Ga", 0.0003, 0.5005, 0.6055], ["Ga", 0.1668, 0.8335, 0.6042], ["Ga", 0.9992, 0.9973, 0.6047], ["Ga", 0.1712, 0.3342, 0.6049], ["Ga", 0.3337, 0.6635, 0.606], ["Ga", 0.3313, 0.1634, 0.605], ["Ga", 0.499, 0.5027, 0.6037], ["Ga", 0.6662, 0.8386, 0.6072], ["Ga", 0.4949, 0.9977, 0.6042], ["Ga", 0.6679, 0.3351, 0.6051], ["Ga", 0.834, 0.6694, 0.6063], ["Ga", 0.8322, 0.1674, 0.6048], ["N", 0.1683, 0.6667, 0.5918], ["N", 0.3311, 0.9989, 0.59], ["N", 0.1659, 0.1646, 0.5912], ["N", 0.3336, 0.5006, 0.5902], ["N", 0.498, 0.8317, 0.5917], ["N", 0.4988, 0.334, 0.5918], ["N", 0.6678, 0.6706, 0.5924], ["N", 0.8332, 0.0003, 0.5915], ["N", 0.6643, 0.1661, 0.5916], ["N", 0.8343, 0.5029, 0.5916], ["N", 0.9995, 0.8316, 0.5913], ["N", 0.0016, 0.334, 0.592], ["Ga", 0.1673, 0.6666, 0.5496], ["Ga", 0.3331, 0.9999, 0.5487], ["Ga", 0.1667, 0.1663, 0.5493], ["Ga", 0.3332, 0.5003, 0.5488], ["Ga", 0.4998, 0.8326, 0.5497], ["Ga", 0.4997, 0.3332, 0.5495], ["Ga", 0.6673, 0.6679, 0.5499], ["Ga", 0.833, 0.9996, 0.5496], ["Ga", 0.6664, 0.1666, 0.5494], ["Ga", 0.8337, 0.5008, 0.5496], ["Ga", 0.9998, 0.8329, 0.5493], ["Ga", 0.0004, 0.3336, 0.5497], ["N", 0.0, 0.5, 0.5355], ["N", 0.1667, 0.8333, 0.5355], ["N", 0.0, 0.0, 0.5355], ["N", 0.1667, 0.3333, 0.5355], ["N", 0.3333, 0.6667, 0.5355], ["N", 0.3333, 0.1667, 0.5355], ["N", 0.5, 0.5, 0.5355], ["N", 0.6667, 0.8333, 0.5355], ["N", 0.5, 0.0, 0.5355], ["N", 0.6667, 0.3333, 0.5355], ["N", 0.8333, 0.6667, 0.5355], ["N", 0.8333, 0.1667, 0.5355], ["Ga", 0.0, 0.5, 0.4932], ["Ga", 0.1667, 0.8333, 0.4932], ["Ga", 0.0, 0.0, 0.4932], ["Ga", 0.1667, 0.3333, 0.4932], ["Ga", 0.3333, 0.6667, 0.4932], ["Ga", 0.3333, 0.1667, 0.4932], ["Ga", 0.5, 0.5, 0.4932], ["Ga", 0.6667, 0.8333, 0.4932], ["Ga", 0.5, 0.0, 0.4932], ["Ga", 0.6667, 0.3333, 0.4932], ["Ga", 0.8333, 0.6667, 0.4932], ["Ga", 0.8333, 0.1667, 0.4932], ["N", 0.1667, 0.6667, 0.4794], ["N", 0.3333, 1.0, 0.4794], ["N", 0.1667, 0.1667, 0.4794], ["N", 0.3333, 0.5, 0.4794], ["N", 0.5, 0.8333, 0.4794], ["N", 0.5, 0.3333, 0.4794], ["N", 0.6667, 0.6667, 0.4794], ["N", 0.8333, 1.0, 0.4794], ["N", 0.6667, 0.1667, 0.4794], ["N", 0.8333, 0.5, 0.4794], ["N", 0.0, 0.8333, 0.4794], ["N", 1.0, 0.3333, 0.4794], ["Ga", 0.1667, 0.6667, 0.4372], ["Ga", 0.3333, 1.0, 0.4372], ["Ga", 0.1667, 0.1667, 0.4372], ["Ga", 0.3333, 0.5, 0.4372], ["Ga", 0.5, 0.8333, 0.4372], ["Ga", 0.5, 0.3333, 0.4372], ["Ga", 0.6667, 0.6667, 0.4372], ["Ga", 0.8333, 1.0, 0.4372], ["Ga", 0.6667, 0.1667, 0.4372], ["Ga", 0.8333, 0.5, 0.4372], ["Ga", 0.0, 0.8333, 0.4372], ["Ga", 1.0, 0.3333, 0.4372], ["N", 0.0, 0.5, 0.4234], ["N", 0.1667, 0.8333, 0.4234], ["N", 0.0, 0.0, 0.4234], ["N", 0.1667, 0.3333, 0.4234], ["N", 0.3333, 0.6667, 0.4234], ["N", 0.3333, 0.1667, 0.4234], ["N", 0.5, 0.5, 0.4234], ["N", 0.6667, 0.8333, 0.4234], ["N", 0.5, 0.0, 0.4234], ["N", 0.6667, 0.3333, 0.4234], ["N", 0.8333, 0.6667, 0.4234], ["N", 0.8333, 0.1667, 0.4234], ["Ga", 0.0, 0.5, 0.3812], ["Ga", 0.1667, 0.8333, 0.3812], ["Ga", 0.0, 0.0, 0.3812], ["Ga", 0.1667, 0.3333, 0.3812], ["Ga", 0.3333, 0.6667, 0.3812], ["Ga", 0.3333, 0.1667, 0.3812], ["Ga", 0.5, 0.5, 0.3812], ["Ga", 0.6667, 0.8333, 0.3812], ["Ga", 0.5, 0.0, 0.3812], ["Ga", 0.6667, 0.3333, 0.3812], ["Ga", 0.8333, 0.6667, 0.3812], ["Ga", 0.8333, 0.1667, 0.3812], ["N", 0.1667, 0.6667, 0.3674], ["N", 0.3333, 1.0, 0.3674], ["N", 0.1667, 0.1667, 0.3674], ["N", 0.3333, 0.5, 0.3674], ["N", 0.5, 0.8333, 0.3674], ["N", 0.5, 0.3333, 0.3674], ["N", 0.6667, 0.6667, 0.3674], ["N", 0.8333, 1.0, 0.3674], ["N", 0.6667, 0.1667, 0.3674], ["N", 0.8333, 0.5, 0.3674], ["N", 0.0, 0.8333, 0.3674], ["N", 1.0, 0.3333, 0.3674], ["H", 0.3333, 1.0, 0.3454], ["H", 0.1667, 0.1667, 0.3454], ["H", 0.3333, 0.5, 0.3454], ["H", 0.5, 0.8333, 0.3454], ["H", 0.6667, 0.6667, 0.3454], ["H", 0.6667, 0.1667, 0.3454], ["H", 0.8333, 0.5, 0.3454], ["H", 0.0, 0.8333, 0.3454], ["H", 1.0, 0.3333, 0.3454], ["Ga", 0.9937, 0.4992, 0.0009], ["Ga", 0.1687, 0.8335, 0.9985], ["Ga", 0.0051, 0.9972, 0.9981], ["Ga", 0.1607, 0.332, 0.0012], ["Ga", 0.3271, 0.6652, 0.0012], ["Ga", 0.3345, 0.1715, 0.9994], ["Ga", 0.503, 0.5064, 0.0032], ["Ga", 0.6644, 0.829, 0.9988], ["Ga", 0.4987, 0.9954, 0.9974], ["Ga", 0.6611, 0.3302, 0.9986], ["Ga", 0.8347, 0.6702, 0.0005], ["Ga", 0.8258, 0.1586, 0.9993], ["N", 0.1603, 0.666, 0.0148], ["N", 0.3364, 0.0037, 0.0125], ["N", 0.1665, 0.1672, 0.0136], ["N", 0.3279, 0.4982, 0.0145], ["N", 0.498, 0.8308, 0.0139], ["N", 0.4994, 0.3353, 0.014], ["N", 0.6699, 0.6709, 0.0153], ["N", 0.8352, 0.9955, 0.0126], ["N", 0.6621, 0.1635, 0.0126], ["N", 0.8262, 0.4961, 0.0137], ["N", 0.0059, 0.836, 0.0137], ["N", 0.9917, 0.3287, 0.0134], ["Ga", 0.1657, 0.6672, 0.0562], ["Ga", 0.3342, 0.0004, 0.055], ["Ga", 0.1666, 0.1662, 0.0557], ["Ga", 0.3323, 0.5, 0.0564], ["Ga", 0.5003, 0.8335, 0.0556], ["Ga", 0.5002, 0.333, 0.056], ["Ga", 0.6679, 0.6683, 0.0566], ["Ga", 0.8339, 0.9988, 0.0551], ["Ga", 0.6657, 0.166, 0.0552], ["Ga", 0.832, 0.4993, 0.0557], ["Ga", 0.0016, 0.8343, 0.0556], ["Ga", 0.9985, 0.3325, 0.0558], ["N", 0.0, 0.5, 0.0698], ["N", 0.1667, 0.8333, 0.0698], ["N", 0.0, 0.0, 0.0698], ["N", 0.1667, 0.3333, 0.0698], ["N", 0.3333, 0.6667, 0.0698], ["N", 0.3333, 0.1667, 0.0698], ["N", 0.5, 0.5, 0.0698], ["N", 0.6667, 0.8333, 0.0698], ["N", 0.5, 0.0, 0.0698], ["N", 0.6667, 0.3333, 0.0698], ["N", 0.8333, 0.6667, 0.0698], ["N", 0.8333, 0.1667, 0.0698], ["Ga", 0.0, 0.5, 0.1121], ["Ga", 0.1667, 0.8333, 0.1121], ["Ga", 0.0, 0.0, 0.1121], ["Ga", 0.1667, 0.3333, 0.1121], ["Ga", 0.3333, 0.6667, 0.1121], ["Ga", 0.3333, 0.1667, 0.1121], ["Ga", 0.5, 0.5, 0.1121], ["Ga", 0.6667, 0.8333, 0.1121], ["Ga", 0.5, 0.0, 0.1121], ["Ga", 0.6667, 0.3333, 0.1121], ["Ga", 0.8333, 0.6667, 0.1121], ["Ga", 0.8333, 0.1667, 0.1121], ["N", 0.1667, 0.6667, 0.1259], ["N", 0.3333, 1.0, 0.1259], ["N", 0.1667, 0.1667, 0.1259], ["N", 0.3333, 0.5, 0.1259], ["N", 0.5, 0.8333, 0.1259], ["N", 0.5, 0.3333, 0.1259], ["N", 0.6667, 0.6667, 0.1259], ["N", 0.8333, 1.0, 0.1259], ["N", 0.6667, 0.1667, 0.1259], ["N", 0.8333, 0.5, 0.1259], ["N", 0.0, 0.8333, 0.1259], ["N", 1.0, 0.3333, 0.1259], ["Ga", 0.1667, 0.6667, 0.1681], ["Ga", 0.3333, 1.0, 0.1681], ["Ga", 0.1667, 0.1667, 0.1681], ["Ga", 0.3333, 0.5, 0.1681], ["Ga", 0.5, 0.8333, 0.1681], ["Ga", 0.5, 0.3333, 0.1681], ["Ga", 0.6667, 0.6667, 0.1681], ["Ga", 0.8333, 1.0, 0.1681], ["Ga", 0.6667, 0.1667, 0.1681], ["Ga", 0.8333, 0.5, 0.1681], ["Ga", 0.0, 0.8333, 0.1681], ["Ga", 1.0, 0.3333, 0.1681], ["N", 0.0, 0.5, 0.1819], ["N", 0.1667, 0.8333, 0.1819], ["N", 0.0, 0.0, 0.1819], ["N", 0.1667, 0.3333, 0.1819], ["N", 0.3333, 0.6667, 0.1819], ["N", 0.3333, 0.1667, 0.1819], ["N", 0.5, 0.5, 0.1819], ["N", 0.6667, 0.8333, 0.1819], ["N", 0.5, 0.0, 0.1819], ["N", 0.6667, 0.3333, 0.1819], ["N", 0.8333, 0.6667, 0.1819], ["N", 0.8333, 0.1667, 0.1819], ["Ga", 0.0, 0.5, 0.2241], ["Ga", 0.1667, 0.8333, 0.2241], ["Ga", 0.0, 0.0, 0.2241], ["Ga", 0.1667, 0.3333, 0.2241], ["Ga", 0.3333, 0.6667, 0.2241], ["Ga", 0.3333, 0.1667, 0.2241], ["Ga", 0.5, 0.5, 0.2241], ["Ga", 0.6667, 0.8333, 0.2241], ["Ga", 0.5, 0.0, 0.2241], ["Ga", 0.6667, 0.3333, 0.2241], ["Ga", 0.8333, 0.6667, 0.2241], ["Ga", 0.8333, 0.1667, 0.2241], ["N", 0.1667, 0.6667, 0.2379], ["N", 0.3333, 1.0, 0.2379], ["N", 0.1667, 0.1667, 0.2379], ["N", 0.3333, 0.5, 0.2379], ["N", 0.5, 0.8333, 0.2379], ["N", 0.5, 0.3333, 0.2379], ["N", 0.6667, 0.6667, 0.2379], ["N", 0.8333, 1.0, 0.2379], ["N", 0.6667, 0.1667, 0.2379], ["N", 0.8333, 0.5, 0.2379], ["N", 0.0, 0.8333, 0.2379], ["N", 1.0, 0.3333, 0.2379], ["H", 0.3333, 1.0, 0.2599], ["H", 0.1667, 0.1667, 0.2599], ["H", 0.3333, 0.5, 0.2599], ["H", 0.5, 0.8333, 0.2599], ["H", 0.6667, 0.6667, 0.2599], ["H", 0.6667, 0.1667, 0.2599], ["H", 0.8333, 0.5, 0.2599], ["H", 0.0, 0.8333, 0.2599], ["H", 1.0, 0.3333, 0.2599], ["O", 0.4403, 0.132, 0.9153], ["O", 0.2167, 0.8587, 0.9591], ["Be", 0.3204, 0.66, 0.9092], ["O", 0.3034, 0.5863, 0.8758], ["O", 0.8822, 0.8257, 0.7132], ["O", 0.1583, 0.5454, 0.917], ["Be", 0.5993, 0.6468, 0.851], ["O", 0.7419, 0.8855, 0.7502], ["O", 0.4303, 0.0086, 0.8542], ["Be", 0.6536, 0.272, 0.7798], ["O", 0.2033, 0.2333, 0.85], ["O", 0.3446, 0.4776, 0.6924], ["In", 0.3424, 0.8973, 0.7279], ["O", 0.7666, 0.0426, 0.7018], ["O", 0.1479, 0.3344, 0.9606], ["O", 0.1938, 0.0163, 0.8169], ["O", 0.037, 0.2353, 0.7464], ["In", 0.5076, 0.8874, 0.8333], ["O", 0.6378, 0.8196, 0.9588], ["O", 0.0186, 0.0036, 0.7606], ["In", 0.4917, 0.3374, 0.6636], ["Be", 0.8752, 0.853, 0.8329], ["O", 0.0669, 0.4949, 0.7676], ["O", 0.6179, 0.7397, 0.7082], ["In", 0.2109, 0.2867, 0.713], ["Be", 0.2428, 0.3367, 0.821], ["O", 0.8514, 0.6889, 0.9623], ["Be", 0.8525, 0.0844, 0.825], ["O", 0.754, 0.7788, 0.8593], ["In", 0.6388, 0.3619, 0.7224], ["O", 0.5748, 0.1688, 0.6971], ["O", 0.8583, 0.4491, 0.8632], ["O", 0.6541, 0.5542, 0.8273], ["In", 0.3406, 0.3911, 0.9414], ["O", 0.649, 0.3289, 0.958], ["Be", 0.114, 0.1741, 0.7674], ["Be", 0.1411, 0.5596, 0.9484], ["O", 0.3052, 0.978, 0.6898], ["Be", 0.382, 0.2025, 0.7528], ["In", 0.8799, 0.2475, 0.7193], ["O", 0.5853, 0.1498, 0.8074], ["O", 0.5023, 0.9593, 0.9578], ["In", 0.7552, 0.3025, 0.8343], ["O", 0.377, 0.5602, 0.7655], ["O", 0.4919, 0.6818, 0.8338], ["O", 0.3136, 0.6215, 0.6455], ["In", 0.7975, 0.6081, 0.7894], ["O", 0.4954, 0.2744, 0.8441], ["Be", 0.5047, 0.2606, 0.939], ["Be", 0.6737, 0.901, 0.7197], ["In", 0.8204, 0.5166, 0.9421], ["In", 0.8431, 0.514, 0.6699], ["O", 0.3066, 0.0437, 0.7498], ["O", 0.0009, 0.9949, 0.6445], ["O", 0.0257, 0.6906, 0.6924], ["O", 0.4677, 0.983, 0.644], ["O", 0.6734, 0.3537, 0.6444], ["Be", 0.1497, 0.4832, 0.8885], ["Be", 0.4801, 0.1371, 0.832], ["O", 0.6616, 0.5044, 0.6899], ["O", 0.0571, 0.3504, 0.8728], ["O", 0.9226, 0.2668, 0.8254], ["In", 0.1799, 0.6715, 0.6672], ["O", 0.5234, 0.5286, 0.8746], ["In", 0.0045, 0.1655, 0.6637], ["In", 0.6426, 0.0074, 0.7683], ["Be", 0.3578, 0.4097, 0.7754], ["O", 0.2887, 0.6678, 0.9627], ["O", 0.6655, 0.6171, 0.7564], ["O", 0.5008, 0.3724, 0.9173], ["O", 0.8291, 0.1641, 0.6445], ["In", 0.2085, 0.0068, 0.9341], ["In", 0.0317, 0.8756, 0.6766], ["O", 0.2491, 0.6828, 0.7108], ["O", 0.2659, 0.3444, 0.8988], ["O", 0.5417, 0.2847, 0.7606], ["In", 0.5812, 0.6924, 0.7896], ["O", 0.8549, 0.4284, 0.714], ["In", 0.6434, 0.0464, 0.6684], ["In", 0.1919, 0.8866, 0.8508], ["In", 0.0372, 0.6142, 0.7357], ["In", 0.6607, 0.684, 0.668], ["O", 0.1851, 0.8504, 0.6444], ["O", 0.077, 0.0724, 0.7013], ["Be", 0.8578, 0.9414, 0.7764], ["O", 0.4353, 0.6127, 0.9197], ["In", 0.5029, 0.9998, 0.9017], ["O", 0.8076, 0.8115, 0.8002], ["In", 0.1369, 0.909, 0.7774], ["O", 0.3489, 0.1444, 0.6442], ["O", 0.8374, 0.688, 0.647], ["O", 0.976, 0.7733, 0.8386], ["O", 0.8282, 0.0576, 0.7914], ["O", 0.9907, 0.503, 0.9608], ["Be", 0.1106, 0.1089, 0.8268], ["O", 0.403, 0.2564, 0.7052], ["O", 0.6745, 0.9817, 0.911], ["O", 0.7514, 0.218, 0.758], ["O", 0.002, 0.5183, 0.645], ["O", 0.6563, 0.8475, 0.6468], ["Be", 0.5979, 0.5015, 0.9004], ["O", 0.1949, 0.0041, 0.888], ["Be", 0.3408, 0.8245, 0.9486], ["O", 0.4832, 0.5075, 0.6445], ["O", 0.204, 0.4699, 0.8244], ["O", 0.1236, 0.2181, 0.7999], ["Be", 0.3159, 0.6106, 0.8431], ["O", 0.947, 0.0196, 0.8375], ["In", 0.8101, 0.9751, 0.8794], ["O", 0.7132, 0.0311, 0.8461], ["Be", 0.1219, 0.2532, 0.8794], ["O", 0.0449, 0.019, 0.9579], ["Be", 0.3176, 0.4827, 0.6578], ["O", 0.4993, 0.8336, 0.7899], ["O", 0.2286, 0.7814, 0.7637], ["Be", 0.6533, 0.9652, 0.9471], ["O", 0.9998, 0.117, 0.8982], ["O", 0.505, 0.5406, 0.9648], ["Be", 0.3922, 0.5214, 0.8899], ["Be", 0.739, 0.7476, 0.7328], ["O", 0.9684, 0.7154, 0.7637], ["O", 0.3448, 0.8104, 0.9136], ["Be", 0.5335, 0.6722, 0.947], ["O", 0.3513, 0.2034, 0.9589], ["Be", 0.332, 0.9928, 0.6552], ["O", 0.3982, 0.4026, 0.8069], ["In", 0.2486, 0.6379, 0.7896], ["O", 0.198, 0.3332, 0.644], ["O", 0.7713, 0.4097, 0.795], ["In", 0.3594, 0.2255, 0.8813], ["In", 0.8233, 0.6121, 0.8626], ["Be", 0.982, 0.9714, 0.7264], ["O", 0.7557, 0.5731, 0.9046], ["In", 0.9605, 0.29, 0.7819], ["Be", 0.4172, 0.1266, 0.6988], ["O", 0.2791, 0.7384, 0.8316], ["O", 0.7982, 0.1102, 0.96], ["In", 0.4088, 0.6402, 0.7218], ["O", 0.05, 0.3223, 0.6926], ["In", 0.9824, 0.1549, 0.9406], ["Be", 0.0599, 0.3728, 0.8411], ["O", 0.5251, 0.8906, 0.7301], ["O", 0.2881, 0.2757, 0.7557], ["Be", 0.5131, 0.4078, 0.827]]}, "structure_after_r2scan": {"lattice_angstrom": [[9.567, 5.524, 0.0], [-9.567, 5.524, 0.0], [0.0, 0.0, 46.354]], "sites_fractional": [["Ga", 0.0019, 0.5017, 0.6059], ["Ga", 0.1706, 0.8373, 0.6053], ["Ga", 0.0007, 0.9995, 0.605], ["Ga", 0.1709, 0.3344, 0.6057], ["Ga", 0.3357, 0.6645, 0.6063], ["Ga", 0.3345, 0.1649, 0.6057], ["Ga", 0.4982, 0.5004, 0.6042], ["Ga", 0.6674, 0.8369, 0.6052], ["Ga", 0.498, 0.9985, 0.6031], ["Ga", 0.6688, 0.3361, 0.6053], ["Ga", 0.8367, 0.6697, 0.606], ["Ga", 0.836, 0.1686, 0.6044], ["N", 0.1705, 0.6694, 0.5925], ["N", 0.3329, 0.0007, 0.5902], ["N", 0.1685, 0.1664, 0.5918], ["N", 0.3339, 0.5005, 0.5907], ["N", 0.4992, 0.8308, 0.591], ["N", 0.4999, 0.3342, 0.5917], ["N", 0.6683, 0.6681, 0.5925], ["N", 0.8349, 0.0004, 0.591], ["N", 0.6678, 0.1684, 0.5915], ["N", 0.8363, 0.5035, 0.5917], ["N", 0.0026, 0.8338, 0.5918], ["N", 0.0039, 0.3362, 0.5919], ["Ga", 0.1675, 0.6672, 0.5499], ["Ga", 0.3328, 0.0002, 0.5488], ["Ga", 0.1672, 0.1668, 0.5497], ["Ga", 0.333, 0.5001, 0.5491], ["Ga", 0.4995, 0.8322, 0.5492], ["Ga", 0.4997, 0.3331, 0.5495], ["Ga", 0.6672, 0.667, 0.5497], ["Ga", 0.8336, 0.9999, 0.5492], ["Ga", 0.667, 0.1673, 0.5493], ["Ga", 0.834, 0.5007, 0.5496], ["Ga", 0.0005, 0.8334, 0.5495], ["Ga", 0.001, 0.3341, 0.5496], ["N", 0.0, 0.5, 0.5355], ["N", 0.1667, 0.8333, 0.5355], ["N", 0.0, 0.0, 0.5355], ["N", 0.1667, 0.3333, 0.5355], ["N", 0.3333, 0.6667, 0.5355], ["N", 0.3333, 0.1667, 0.5355], ["N", 0.5, 0.5, 0.5355], ["N", 0.6667, 0.8333, 0.5355], ["N", 0.5, 0.0, 0.5355], ["N", 0.6667, 0.3333, 0.5355], ["N", 0.8333, 0.6667, 0.5355], ["N", 0.8333, 0.1667, 0.5355], ["Ga", 0.0, 0.5, 0.4932], ["Ga", 0.1667, 0.8333, 0.4932], ["Ga", 0.0, 0.0, 0.4932], ["Ga", 0.1667, 0.3333, 0.4932], ["Ga", 0.3333, 0.6667, 0.4932], ["Ga", 0.3333, 0.1667, 0.4932], ["Ga", 0.5, 0.5, 0.4932], ["Ga", 0.6667, 0.8333, 0.4932], ["Ga", 0.5, 0.0, 0.4932], ["Ga", 0.6667, 0.3333, 0.4932], ["Ga", 0.8333, 0.6667, 0.4932], ["Ga", 0.8333, 0.1667, 0.4932], ["N", 0.1667, 0.6667, 0.4794], ["N", 0.3333, 1.0, 0.4794], ["N", 0.1667, 0.1667, 0.4794], ["N", 0.3333, 0.5, 0.4794], ["N", 0.5, 0.8333, 0.4794], ["N", 0.5, 0.3333, 0.4794], ["N", 0.6667, 0.6667, 0.4794], ["N", 0.8333, 1.0, 0.4794], ["N", 0.6667, 0.1667, 0.4794], ["N", 0.8333, 0.5, 0.4794], ["N", 0.0, 0.8333, 0.4794], ["N", 1.0, 0.3333, 0.4794], ["Ga", 0.1667, 0.6667, 0.4372], ["Ga", 0.3333, 1.0, 0.4372], ["Ga", 0.1667, 0.1667, 0.4372], ["Ga", 0.3333, 0.5, 0.4372], ["Ga", 0.5, 0.8333, 0.4372], ["Ga", 0.5, 0.3333, 0.4372], ["Ga", 0.6667, 0.6667, 0.4372], ["Ga", 0.8333, 1.0, 0.4372], ["Ga", 0.6667, 0.1667, 0.4372], ["Ga", 0.8333, 0.5, 0.4372], ["Ga", 0.0, 0.8333, 0.4372], ["Ga", 1.0, 0.3333, 0.4372], ["N", 0.0, 0.5, 0.4234], ["N", 0.1667, 0.8333, 0.4234], ["N", 0.0, 0.0, 0.4234], ["N", 0.1667, 0.3333, 0.4234], ["N", 0.3333, 0.6667, 0.4234], ["N", 0.3333, 0.1667, 0.4234], ["N", 0.5, 0.5, 0.4234], ["N", 0.6667, 0.8333, 0.4234], ["N", 0.5, 0.0, 0.4234], ["N", 0.6667, 0.3333, 0.4234], ["N", 0.8333, 0.6667, 0.4234], ["N", 0.8333, 0.1667, 0.4234], ["Ga", 0.0, 0.5, 0.3812], ["Ga", 0.1667, 0.8333, 0.3812], ["Ga", 0.0, 0.0, 0.3812], ["Ga", 0.1667, 0.3333, 0.3812], ["Ga", 0.3333, 0.6667, 0.3812], ["Ga", 0.3333, 0.1667, 0.3812], ["Ga", 0.5, 0.5, 0.3812], ["Ga", 0.6667, 0.8333, 0.3812], ["Ga", 0.5, 0.0, 0.3812], ["Ga", 0.6667, 0.3333, 0.3812], ["Ga", 0.8333, 0.6667, 0.3812], ["Ga", 0.8333, 0.1667, 0.3812], ["N", 0.1667, 0.6667, 0.3674], ["N", 0.3333, 1.0, 0.3674], ["N", 0.1667, 0.1667, 0.3674], ["N", 0.3333, 0.5, 0.3674], ["N", 0.5, 0.8333, 0.3674], ["N", 0.5, 0.3333, 0.3674], ["N", 0.6667, 0.6667, 0.3674], ["N", 0.8333, 1.0, 0.3674], ["N", 0.6667, 0.1667, 0.3674], ["N", 0.8333, 0.5, 0.3674], ["N", 0.0, 0.8333, 0.3674], ["N", 1.0, 0.3333, 0.3674], ["H", 0.3333, 1.0, 0.3454], ["H", 0.1667, 0.1667, 0.3454], ["H", 0.3333, 0.5, 0.3454], ["H", 0.5, 0.8333, 0.3454], ["H", 0.6667, 0.6667, 0.3454], ["H", 0.6667, 0.1667, 0.3454], ["H", 0.8333, 0.5, 0.3454], ["H", 0.0, 0.8333, 0.3454], ["H", 1.0, 0.3333, 0.3454], ["Ga", 0.995, 0.4993, 0.0012], ["Ga", 0.1703, 0.8341, 0.9987], ["Ga", 0.0059, 0.9974, 0.9984], ["Ga", 0.162, 0.3321, 0.0016], ["Ga", 0.3278, 0.6651, 0.0012], ["Ga", 0.3356, 0.1715, 0.9997], ["Ga", 0.5041, 0.5069, 0.0036], ["Ga", 0.6655, 0.8293, 0.9991], ["Ga", 0.5002, 0.9956, 0.9973], ["Ga", 0.6622, 0.3303, 0.999], ["Ga", 0.8352, 0.6697, 0.0003], ["Ga", 0.8271, 0.159, 0.9995], ["N", 0.1616, 0.6664, 0.0148], ["N", 0.3379, 0.004, 0.0125], ["N", 0.1675, 0.1671, 0.0137], ["N", 0.3288, 0.4987, 0.0146], ["N", 0.4986, 0.831, 0.0138], ["N", 0.5005, 0.3357, 0.0141], ["N", 0.6713, 0.6714, 0.0154], ["N", 0.8363, 0.9959, 0.0127], ["N", 0.6633, 0.1633, 0.0126], ["N", 0.8275, 0.4962, 0.0138], ["N", 0.0064, 0.8355, 0.0136], ["N", 0.9929, 0.3289, 0.0135], ["Ga", 0.1659, 0.6673, 0.0563], ["Ga", 0.3344, 0.0004, 0.0551], ["Ga", 0.1667, 0.1661, 0.0558], ["Ga", 0.3323, 0.5001, 0.0565], ["Ga", 0.5002, 0.8335, 0.0556], ["Ga", 0.5002, 0.3331, 0.0561], ["Ga", 0.6682, 0.6685, 0.0567], ["Ga", 0.834, 0.9989, 0.0552], ["Ga", 0.6657, 0.1659, 0.0553], ["Ga", 0.8321, 0.4994, 0.0558], ["Ga", 0.0015, 0.8341, 0.0556], ["Ga", 0.9985, 0.3325, 0.0559], ["N", 0.0, 0.5, 0.0698], ["N", 0.1667, 0.8333, 0.0698], ["N", 0.0, 0.0, 0.0698], ["N", 0.1667, 0.3333, 0.0698], ["N", 0.3333, 0.6667, 0.0698], ["N", 0.3333, 0.1667, 0.0698], ["N", 0.5, 0.5, 0.0698], ["N", 0.6667, 0.8333, 0.0698], ["N", 0.5, 0.0, 0.0698], ["N", 0.6667, 0.3333, 0.0698], ["N", 0.8333, 0.6667, 0.0698], ["N", 0.8333, 0.1667, 0.0698], ["Ga", 0.0, 0.5, 0.1121], ["Ga", 0.1667, 0.8333, 0.1121], ["Ga", 0.0, 0.0, 0.1121], ["Ga", 0.1667, 0.3333, 0.1121], ["Ga", 0.3333, 0.6667, 0.1121], ["Ga", 0.3333, 0.1667, 0.1121], ["Ga", 0.5, 0.5, 0.1121], ["Ga", 0.6667, 0.8333, 0.1121], ["Ga", 0.5, 0.0, 0.1121], ["Ga", 0.6667, 0.3333, 0.1121], ["Ga", 0.8333, 0.6667, 0.1121], ["Ga", 0.8333, 0.1667, 0.1121], ["N", 0.1667, 0.6667, 0.1259], ["N", 0.3333, 1.0, 0.1259], ["N", 0.1667, 0.1667, 0.1259], ["N", 0.3333, 0.5, 0.1259], ["N", 0.5, 0.8333, 0.1259], ["N", 0.5, 0.3333, 0.1259], ["N", 0.6667, 0.6667, 0.1259], ["N", 0.8333, 1.0, 0.1259], ["N", 0.6667, 0.1667, 0.1259], ["N", 0.8333, 0.5, 0.1259], ["N", 0.0, 0.8333, 0.1259], ["N", 1.0, 0.3333, 0.1259], ["Ga", 0.1667, 0.6667, 0.1681], ["Ga", 0.3333, 1.0, 0.1681], ["Ga", 0.1667, 0.1667, 0.1681], ["Ga", 0.3333, 0.5, 0.1681], ["Ga", 0.5, 0.8333, 0.1681], ["Ga", 0.5, 0.3333, 0.1681], ["Ga", 0.6667, 0.6667, 0.1681], ["Ga", 0.8333, 1.0, 0.1681], ["Ga", 0.6667, 0.1667, 0.1681], ["Ga", 0.8333, 0.5, 0.1681], ["Ga", 0.0, 0.8333, 0.1681], ["Ga", 1.0, 0.3333, 0.1681], ["N", 0.0, 0.5, 0.1819], ["N", 0.1667, 0.8333, 0.1819], ["N", 0.0, 0.0, 0.1819], ["N", 0.1667, 0.3333, 0.1819], ["N", 0.3333, 0.6667, 0.1819], ["N", 0.3333, 0.1667, 0.1819], ["N", 0.5, 0.5, 0.1819], ["N", 0.6667, 0.8333, 0.1819], ["N", 0.5, 0.0, 0.1819], ["N", 0.6667, 0.3333, 0.1819], ["N", 0.8333, 0.6667, 0.1819], ["N", 0.8333, 0.1667, 0.1819], ["Ga", 0.0, 0.5, 0.2241], ["Ga", 0.1667, 0.8333, 0.2241], ["Ga", 0.0, 0.0, 0.2241], ["Ga", 0.1667, 0.3333, 0.2241], ["Ga", 0.3333, 0.6667, 0.2241], ["Ga", 0.3333, 0.1667, 0.2241], ["Ga", 0.5, 0.5, 0.2241], ["Ga", 0.6667, 0.8333, 0.2241], ["Ga", 0.5, 0.0, 0.2241], ["Ga", 0.6667, 0.3333, 0.2241], ["Ga", 0.8333, 0.6667, 0.2241], ["Ga", 0.8333, 0.1667, 0.2241], ["N", 0.1667, 0.6667, 0.2379], ["N", 0.3333, 1.0, 0.2379], ["N", 0.1667, 0.1667, 0.2379], ["N", 0.3333, 0.5, 0.2379], ["N", 0.5, 0.8333, 0.2379], ["N", 0.5, 0.3333, 0.2379], ["N", 0.6667, 0.6667, 0.2379], ["N", 0.8333, 1.0, 0.2379], ["N", 0.6667, 0.1667, 0.2379], ["N", 0.8333, 0.5, 0.2379], ["N", 0.0, 0.8333, 0.2379], ["N", 1.0, 0.3333, 0.2379], ["H", 0.3333, 1.0, 0.2599], ["H", 0.1667, 0.1667, 0.2599], ["H", 0.3333, 0.5, 0.2599], ["H", 0.5, 0.8333, 0.2599], ["H", 0.6667, 0.6667, 0.2599], ["H", 0.6667, 0.1667, 0.2599], ["H", 0.8333, 0.5, 0.2599], ["H", 0.0, 0.8333, 0.2599], ["H", 1.0, 0.3333, 0.2599], ["O", 0.4438, 0.1343, 0.9156], ["O", 0.219, 0.8592, 0.9593], ["Be", 0.3206, 0.6595, 0.9095], ["O", 0.3057, 0.5851, 0.8766], ["O", 0.8987, 0.8317, 0.7131], ["O", 0.1551, 0.5444, 0.9165], ["Be", 0.6037, 0.6738, 0.8585], ["O", 0.7463, 0.8708, 0.7502], ["O", 0.4463, 0.016, 0.8561], ["Be", 0.6547, 0.2623, 0.7798], ["O", 0.2162, 0.2389, 0.8505], ["O", 0.3332, 0.4743, 0.6937], ["In", 0.354, 0.9075, 0.7295], ["O", 0.7782, 0.0245, 0.7002], ["O", 0.1499, 0.3334, 0.961], ["O", 0.2082, 0.0139, 0.82], ["O", 0.0313, 0.2404, 0.7521], ["In", 0.5222, 0.9019, 0.8333], ["O", 0.64, 0.8203, 0.9591], ["O", 0.0182, 0.9981, 0.761], ["In", 0.4915, 0.3376, 0.6662], ["Be", 0.8842, 0.8497, 0.8335], ["O", 0.1004, 0.5239, 0.7648], ["O", 0.625, 0.7329, 0.7078], ["In", 0.1827, 0.3015, 0.7191], ["Be", 0.2591, 0.3381, 0.8195], ["O", 0.8468, 0.6824, 0.962], ["Be", 0.879, 0.0913, 0.8224], ["O", 0.7623, 0.7857, 0.8603], ["In", 0.6547, 0.4328, 0.7303], ["O", 0.6453, 0.1738, 0.6912], ["O", 0.8398, 0.4243, 0.8641], ["O", 0.6708, 0.5423, 0.8235], ["In", 0.3427, 0.3899, 0.9419], ["O", 0.6503, 0.3268, 0.9585], ["Be", 0.0604, 0.1496, 0.7733], ["Be", 0.1417, 0.5613, 0.9481], ["O", 0.3711, 0.9989, 0.6899], ["Be", 0.4021, 0.2188, 0.7448], ["In", 0.8285, 0.2338, 0.7143], ["O", 0.5888, 0.147, 0.8084], ["O", 0.5054, 0.9604, 0.9574], ["In", 0.7669, 0.2725, 0.8357], ["O", 0.4016, 0.5766, 0.766], ["O", 0.503, 0.6956, 0.8386], ["O", 0.3181, 0.6253, 0.6463], ["In", 0.8312, 0.611, 0.7907], ["O", 0.4951, 0.2749, 0.8439], ["Be", 0.5075, 0.2614, 0.9394], ["Be", 0.6816, 0.893, 0.7189], ["In", 0.8224, 0.5124, 0.9419], ["In", 0.8417, 0.5087, 0.6706], ["O", 0.3083, 0.0563, 0.747], ["O", 0.0022, 0.0001, 0.6449], ["O", 0.0289, 0.6932, 0.6915], ["O", 0.4745, 0.9793, 0.6421], ["O", 0.6725, 0.3648, 0.6442], ["Be", 0.1509, 0.4819, 0.888], ["Be", 0.4848, 0.1394, 0.8328], ["O", 0.6669, 0.5166, 0.6891], ["O", 0.0645, 0.3523, 0.8705], ["O", 0.9485, 0.2718, 0.8208], ["In", 0.1864, 0.6788, 0.6673], ["O", 0.5356, 0.5401, 0.8766], ["In", 0.0079, 0.1693, 0.6665], ["In", 0.6575, 0.9943, 0.768], ["Be", 0.3764, 0.4212, 0.7728], ["O", 0.2896, 0.6681, 0.9625], ["O", 0.6984, 0.6124, 0.7546], ["O", 0.5068, 0.3754, 0.9181], ["O", 0.8372, 0.1606, 0.6438], ["In", 0.2098, 0.0062, 0.934], ["In", 0.0174, 0.8659, 0.674], ["O", 0.2549, 0.6933, 0.7119], ["O", 0.273, 0.348, 0.899], ["O", 0.5515, 0.2911, 0.763], ["In", 0.5891, 0.6727, 0.795], ["O", 0.85, 0.4442, 0.7179], ["In", 0.6516, 0.0177, 0.665], ["In", 0.1972, 0.8754, 0.852], ["In", 0.0444, 0.6219, 0.7334], ["In", 0.6584, 0.679, 0.6666], ["O", 0.1931, 0.8609, 0.6463], ["O", 0.0864, 0.0913, 0.7027], ["Be", 0.8593, 0.9247, 0.7763], ["O", 0.4354, 0.6141, 0.9204], ["In", 0.5076, 0.0017, 0.903], ["O", 0.814, 0.8013, 0.8008], ["In", 0.1644, 0.9325, 0.778], ["O", 0.3579, 0.1486, 0.6451], ["O", 0.8428, 0.6913, 0.6468], ["O", 0.9762, 0.7609, 0.8393], ["O", 0.8446, 0.0494, 0.7904], ["O", 0.9928, 0.5029, 0.961], ["Be", 0.1304, 0.109, 0.8278], ["O", 0.4732, 0.2585, 0.7088], ["O", 0.6807, 0.9822, 0.9104], ["O", 0.7403, 0.2017, 0.7574], ["O", 0.0051, 0.523, 0.6454], ["O", 0.6551, 0.8401, 0.6451], ["Be", 0.6062, 0.504, 0.9016], ["O", 0.2002, 0.9994, 0.888], ["Be", 0.342, 0.8246, 0.9486], ["O", 0.4773, 0.5024, 0.6452], ["O", 0.2242, 0.479, 0.8235], ["O", 0.151, 0.2092, 0.8002], ["Be", 0.3259, 0.6181, 0.8443], ["O", 0.9612, 0.0185, 0.8374], ["In", 0.8247, 0.9865, 0.8787], ["O", 0.7365, 0.0527, 0.8449], ["Be", 0.132, 0.2584, 0.879], ["O", 0.0458, 0.0177, 0.9581], ["Be", 0.3147, 0.4821, 0.6587], ["O", 0.5219, 0.8286, 0.7925], ["O", 0.2775, 0.8225, 0.7698], ["Be", 0.6586, 0.9657, 0.9471], ["O", 0.011, 0.1248, 0.8983], ["O", 0.5048, 0.5418, 0.9653], ["Be", 0.3952, 0.5213, 0.891], ["Be", 0.7539, 0.7484, 0.732], ["O", 0.0017, 0.7271, 0.7658], ["O", 0.3458, 0.8108, 0.9136], ["Be", 0.5339, 0.6731, 0.9474], ["O", 0.3527, 0.203, 0.9591], ["Be", 0.3505, 0.0007, 0.656], ["O", 0.4169, 0.4175, 0.8053], ["In", 0.2745, 0.6556, 0.7897], ["O", 0.1918, 0.3362, 0.6452], ["O", 0.8003, 0.4004, 0.7937], ["In", 0.3646, 0.2238, 0.8813], ["In", 0.8155, 0.5933, 0.8612], ["Be", 0.9957, 0.9796, 0.7261], ["O", 0.7641, 0.5711, 0.9042], ["In", 0.9463, 0.3313, 0.7779], ["Be", 0.4988, 0.1412, 0.6978], ["O", 0.2895, 0.7448, 0.8335], ["O", 0.8014, 0.1104, 0.96], ["In", 0.416, 0.6461, 0.722], ["O", 0.024, 0.3214, 0.6958], ["In", 0.9861, 0.1554, 0.9408], ["Be", 0.08, 0.3751, 0.8384], ["O", 0.5346, 0.8877, 0.7301], ["O", 0.336, 0.3193, 0.7483], ["Be", 0.5254, 0.403, 0.8244]]}, "definitions": "The barrier for holes is the channel's valence edge less the insulator's, and that for electrons is the insulator's conduction edge less the channel's. By our own rule, the glass's valence edge passes over one filled level for every 20 anions, which in oxides usually puts it 0.2 to 0.7 eV under the highest, and with nitrogen can put it further. Its conduction edge passes over up to as many empty levels that are spread over fewer than ten atoms.", "run_times": ["r²SCAN and HSE06 on the channel's crystal (4 atoms): 11 s on 16 vCPUs (Intel Xeon).", "melt, quench and vibrations of the glass with PET-MAD, 6 runs (126 atoms): 3,233 to 3,414 s each on 4 vCPUs (AMD EPYC).", "r²SCAN relaxation of the glass in the DFT code, 6 runs (126 atoms): 180 to 703 s each on 16 vCPUs (AMD EPYC, Intel Xeon).", "levels of the glass in the DFT code, once with HSE06 and twice with dielectric-dependent PBE0, 6 runs (126 atoms): 231 to 621 s each on 16 vCPUs (AMD EPYC, Intel Xeon).", "melt and quench of the insulator on the channel with PET-MAD, 10 runs (312 atoms): 873 to 2,025 s each on 16 vCPUs (AMD EPYC, Intel Xeon).", "r²SCAN relaxation of the stack in the DFT code, 10 runs (402 atoms): 363 to 911 s each on 16 vCPUs (AMD EPYC, Intel Xeon)."]}